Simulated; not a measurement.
{"formula": "AgTaO3", "space_group": "Cmcm", "property": "elastic stiffness", "method": {"name": "r²SCAN, from the stresses under small strains with the atoms relaxed, at 0 K", "program": "dft", "known_error": "In our tests of r²SCAN on semiconductors and insulators without moments, the bulk modulus was typically 6% from the measured one (167 crystals), and the shear modulus 4%, mostly too high (57)."}, "notes": ["The values leave out spin–orbit coupling.", "The remaining notes are on the crystal's structure and ground state.", "r²SCAN puts Cu's and Ag's filled d levels too high, so such a compound's gap is typically 0.8 to 1.5 eV too narrow, and can close."], "caution": "Some of these results are doubtful; see the notes after them.", "structure": {"cell": {"a": 7.813, "b": 7.874, "c": 7.878}, "sites": [["Ag", "4c", 0, 0.0039, 0.25], ["Ag", "4c", 0, 0.5056, 0.25], ["Ta", "8d", 0.25, 0.25, 0], ["O", "8e", 0.2136, 0, 0], ["O", "8f", 0, 0.2845, 0.0337], ["O", "8g", 0.216, 0.7445, 0.25]], "relaxed_in": "r²SCAN", "starting_structure": "a calculated one from the Open Quantum Materials Database"}, "values": {"bulk_modulus_GPa": null, "shear_modulus_GPa": null, "young_modulus_GPa": null, "poisson_ratio": null, "elastically_stable": null, "elastic_constants_GPa": null, "density_g_per_cm3": 9.23}, "measured": ["Measured on AgTaO3 (perovskite type): density 9.244 g/cm³ (X-ray cell volume)."], "ground_state": {"method": "r²SCAN", "program": "dft", "energy_above_hull_meV_per_atom": 0, "magnetic_order": "none"}, "notes_on_the_results": {"notes": ["A strain of about 1% moves atoms by up to 0.26 Å, too far for the stresses to be taken as linear in it, so there are no reliable elastic constants. The crystal is very soft along that motion, or unstable. Atoms of the site O1, counting that element's sites in the structure's order, move furthest, one of them roughly along [10−1], under the strain ε₃ = −1%, ε₆ = +1.5% (x along a and y in the plane of a and b).", "A linear fit to the stresses all the same gives, in GPa, C₁₁ = 370, C₁₂ = 64.8, C₁₃ = 96.1, C₂₂ = 376, C₂₃ = 143, C₃₃ = 317, C₄₄ = 69.0, C₅₅ = 68.4, C₆₆ = 26.0 (atoms relaxed under strains of about 1%, x along a and y in the plane of a and b). Hill's mean of those gives a bulk modulus of 185 GPa and a shear modulus of 71.2 GPa. These numbers may be far off, and don't count as results."]}, "run_times": {"this_property": ["r²SCAN relaxation in a fixed cell for the elastic constants, 6 runs (20 atoms, 72 k-points): from 15 s (5 steps) to 23 s (6 steps) on 16 vCPUs, summing to 1.9 min."]}}